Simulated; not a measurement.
{"formula": "V6MoRu", "space_group": "Amm2", "property": "optical response and colour of a metal", "method": {"name": "r²SCAN", "program": "dft", "known_error": "In our tests on 21 metals, its reflectance near 633 nm missed the measured one by 4 percentage points in the median, but by 19 to 28 in copper, TiN and AuAl₂, and in an earlier test by 38 in VN."}, "notes": ["The spectrum is that of independent particles, without local fields or spin–orbit coupling. The free electrons' damping isn't calculated, but taken as 0.1 eV. The transitions between bands are smeared by 0.1 eV, and their lifetimes, which would smooth peaks and dips, are left out.", "A reflectance is a flat surface's at normal incidence, and the colour is that of its mirror reflection in daylight. They and ε are means over polarisations. The film is free-standing and has that mean ε, and the sunlight is AM1.5G. The sphere is far smaller than the wavelength, and a value for a range is a mean over photon energy. The dip is the lowest clear local minimum from 390 to 750 nm, and its place is only rough.", "The lowest plasmon is taken as the first energy at which ε₁ rises through zero with an ε₂ under 2, or under 5 if that zero is sharp. The strongest peak of energy loss can lie far higher. Over 8 eV ε₁ often grazes zero, so the plasmon can be many eV wide, and another zero could have counted. Its energy hasn't been tested against measurement."], "values": {"unscreened_plasma_energy_of_free_electrons_eV": 5.58, "least_unscreened_plasma_energy_over_polarisations_eV": 5.13, "polarisation_of_plasmon_and_onset": "along c", "lowest_plasmon_eV": 10.78, "interband_onset_eV": null, "reflectance_percent": {"450 nm": 57, "550 nm": 61, "633 nm": 62, "650 nm": 63}, "permittivity_at_633_nm": {"ε1": -3.2, "ε2": 31}, "dip_in_reflectance": {"wavelength_nm": 430, "reflectance_percent": 56}, "interband_ε2": {"0.5 eV": 92, "0.75 eV": 62, "1 eV": 46, "1.25 eV": 41, "1.5 eV": 38, "2 eV": 30, "3 eV": 25, "5 eV": 11}, "plasmonic_quality_−ε1/ε2_at_633_nm": 0.1, "colour_CIELAB": {"L*": 82, "a*": 0, "b*": 3, "C*": 3}, "sunlight_absorbed_by_an_opaque_piece_percent": 34, "daylight_through_a_10_nm_film_percent": 14, "width_of_hyperbolic_range_eV": 0.0, "absorption_of_a_small_sphere_in_water_um2_per_um3": {"400 to 700 nm": 9.7, "700 to 1350 nm": 3.5}, "mean_interband_ε2_from_800_to_2500_nm": 52}, "structure": {"cell": {"a": 4.32, "b": 8.291, "c": 6.021}, "sites": [["V", "2a", 0, 0, 0], ["V", "2b", 0.5, 0, 0.2459], ["V", "4d", 0, 0.2462, 0.2477], ["V", "4e", 0.5, 0.2466, 0.9978], ["Mo", "2a", 0, 0, 0.4946], ["Ru", "2b", 0.5, 0, 0.7528]], "relaxed_in": "r²SCAN", "starting_structure": "a calculated one from the Alexandria database"}, "ground_state": {"method": "r²SCAN", "program": "dft", "energy_above_hull_meV_per_atom": 36, "magnetic_order": "none"}, "notes_on_the_results": {"notes": ["The free electrons' plasma energy is 5.58 eV (5.1 along a, 5.3 along b and 6.2 along c). The plasmon is given for light polarised along c, where the crystal conducts best. That polarisation's ε₁ first rises through zero at 2.62 eV, but with an ε₂ of 24 that is too damped to count as a plasmon. The lowest zero that is sharp, or has little loss, is the plasmon at 10.78 eV.", "For light polarised along c, the ε₂ of the transitions between bands is already over 1 at 0.3 eV, the lowest energy that is looked at, so no onset is given. A clear window, in which it stays under 1 just above the plasmon, is looked for only where the plasmon lies under 5 eV.", "At 633 nm, depending on the polarisation, it reflects 59% along a, 64% along b and 63% along c, a contrast of 5 points.", "The absorption of a small sphere of it in water has no strong, clear peak between 0.5 and 5 eV, but rises to 35 μm² per μm³ by 5 eV. The sphere's plasmon needs ε₁ near −3.5 and a small ε₂.", "From 2.89 eV to 3.41 eV, ε₁ is negative for one polarisation and positive for another, and that is the widest of several such stretches. But to count as hyperbolic it has to be larger in size than ε₂ in both, and no such range is 0.05 eV wide. Within that stretch it comes nearest at 3.20 eV, where ε is −3.8 + 27i along a, 3.5 + 24i along b and −0.66 + 27i along c.", "The remaining notes are on the crystal's structure and ground state.", "Another structure of this formula, one from OQMD in space group P4/mmm, lies 20 meV per atom below the crystal."]}, "run_times": {"this_property": ["r²SCAN single point with independent-particle optics (8 atoms, 576 k-points, 288-point k-mesh for the optics, 131 bands, k·p interpolation between the k-points): 2.3 min on 4 vCPUs (AMD EPYC)."]}}